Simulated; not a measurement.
{"formula": "SrAs2O6", "space_group": "C2/c", "property": "spin–orbit splittings at the band edges", "method": {"name": "r²SCAN with spin–orbit coupling", "program": "dft", "known_error": "In our tests on 11 semiconductors with no atom heavier than tellurium, r²SCAN's split-off energies were typically 5% under the measured ones (in Carrier and Wei, arXiv:cond-mat/0403409), while its gaps are usually too narrow, and its spin splittings have had only one test against measurement (Sakano et al., arXiv:1205.3005)."}, "notes": ["The bands, and so the gap, were made self-consistent with spin–orbit coupling, with no atom moved.", "The crystal has an inversion, which with time reversal keeps every level twofold, so no band's spins are split.", "The remaining notes are on the crystal's structure and ground state.", "The gap in r²SCAN is typically 20 to 30% too narrow, by our tests."], "values": {"r²SCAN_gap_without_the_coupling_eV": 3.69, "r²SCAN_gap_with_the_coupling_eV": 3.69, "valence_top_at": "Γ", "conduction_bottom_at": "Γ", "valence_spin_splitting_meV": 0, "valence_spin_splitting_coefficient_α_eV_Å": 0, "conduction_spin_splitting_meV": 0, "conduction_spin_splitting_coefficient_α_eV_Å": 0}, "structure": {"cell": {"a": 7.177, "b": 17.461, "c": 4.956, "beta": 131.12}, "sites": [["Sr", "4e", 0, 0.1477, 0.25], ["As", "4e", 0, 0.5346, 0.25], ["As", "4e", 0, 0.6906, 0.25], ["O", "8f", 0.1582, 0.2668, 0.6578], ["O", "8f", 0.1889, 0.4677, 0.621], ["O", "8f", 0.1931, 0.3829, 0.0587]], "relaxed_in": "r²SCAN", "starting_structure": "a guess, made by putting other elements into another crystal's structure, and relaxing or resizing it with learned potentials"}, "ground_state": {"method": "r²SCAN", "program": "dft", "energy_above_hull_meV_per_atom": 40, "magnetic_order": "none"}, "notes_on_the_results": {"notes": ["Without the coupling, neither edge is a threefold level that lies clear of the other bands, so no split-off energy is given.", "The remaining notes are on the crystal's structure and ground state.", "The crystal lies 40 meV per atom above another structure of this formula, one from the Materials Project in space group P6_3/mcm."]}, "run_times": {"this_property": ["r²SCAN+SOC single point with band energies (18 atoms, 40 k-points, with a search for the band edges over many further k-points): 21 s on 16 vCPUs (AMD EPYC)."]}}